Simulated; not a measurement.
{"series": "Responses to fields and strains: GaN with 2 X on cation sites and 2 Sn on cation sites, in a cell of 48 formula units, stress-free", "what_changes": "the element X", "about": "These values are gathered from the members' own records, and the series may have further members that aren't given here. A pair of members is compared in the methods that have both. The methods disagree on it if two put it in opposite orders, each by more than any stated margin, and it's otherwise too close to tell if one is within that margin. Signs are counted likewise. A percentage is null where the mean size is within the margin. Agreement between methods doesn't show that they're right.", "quantities": [{"quantity": "the wurtzite phase's static permittivity along c", "methods_and_checks": ["DFT, for one domain at 0 K, from structures that the learned potential PET-MAD proposed. Each functional has its own relaxations. Against measurements, the static permittivity of stress-free cells in r²SCAN+rVV10 had errors of +0 to +1% (2 values) in GaN."], "members": [{"member": "Be", "r²SCAN+rVV10": 10.82, "r²SCAN": 10.91, "PBEsol": 11.49, "LDA": 11.0, "HSE06": 10.53}, {"member": "Mg", "r²SCAN+rVV10": 10.74, "r²SCAN": 10.83, "PBEsol": 11.44, "LDA": 10.94, "HSE06": 10.45}, {"member": "Ca", "r²SCAN+rVV10": 10.99, "r²SCAN": 11.08, "PBEsol": 11.69, "LDA": 11.19, "HSE06": 10.66}, {"member": "Sr", "r²SCAN+rVV10": 11.26, "r²SCAN": 11.35, "PBEsol": 11.99, "LDA": 11.48, "HSE06": 10.9}, {"member": "Zn", "r²SCAN+rVV10": 10.87, "r²SCAN": 10.96, "PBEsol": 11.59, "LDA": 11.07, "HSE06": 10.56}], "agreement": {"margin": 0.05, "all methods": {"on_each_member's_sign": {"agree": 5, "disagree": 0}, "on_each_pair's_order": {"agree": 8, "disagree": 0, "too_close_to_tell": 2}}, "r²SCAN against r²SCAN+rVV10": {"on_each_member's_sign": {"agree": 5, "disagree": 0}, "on_each_pair's_order": {"agree": 9, "disagree": 0, "too_close_to_tell": 1}, "mean_difference": 0.09, "mean_absolute_difference_as_percent_of_the_mean_size": 0.8, "mean_absolute_difference_in_changes_between_members_as_percent_of_their_mean_size": 0.0}, "PBEsol against r²SCAN+rVV10": {"on_each_member's_sign": {"agree": 5, "disagree": 0}, "on_each_pair's_order": {"agree": 8, "disagree": 0, "too_close_to_tell": 2}, "mean_difference": 0.704, "mean_absolute_difference_as_percent_of_the_mean_size": 6.4, "mean_absolute_difference_in_changes_between_members_as_percent_of_their_mean_size": 11.6}, "LDA against r²SCAN+rVV10": {"on_each_member's_sign": {"agree": 5, "disagree": 0}, "on_each_pair's_order": {"agree": 9, "disagree": 0, "too_close_to_tell": 1}, "mean_difference": 0.2, "mean_absolute_difference_as_percent_of_the_mean_size": 1.8, "mean_absolute_difference_in_changes_between_members_as_percent_of_their_mean_size": 6.6}, "HSE06 against r²SCAN+rVV10": {"on_each_member's_sign": {"agree": 5, "disagree": 0}, "on_each_pair's_order": {"agree": 9, "disagree": 0, "too_close_to_tell": 1}, "mean_difference": -0.316, "mean_absolute_difference_as_percent_of_the_mean_size": 2.9, "mean_absolute_difference_in_changes_between_members_as_percent_of_their_mean_size": 14.9}}}, {"quantity": "the wurtzite phase's e33, in C/m²", "methods_and_checks": ["DFT, for one domain at 0 K, from structures that the learned potential PET-MAD proposed. Each functional has its own relaxations. This quantity wasn't checked against measurements in GaN."], "members": [{"member": "Be", "r²SCAN+rVV10": 0.8, "r²SCAN": 0.73, "PBEsol": 0.76, "LDA": 0.82, "HSE06": 0.77}, {"member": "Mg", "r²SCAN+rVV10": 0.87, "r²SCAN": 0.8, "PBEsol": 0.82, "LDA": 0.89, "HSE06": 0.84}, {"member": "Ca", "r²SCAN+rVV10": 0.88, "r²SCAN": 0.82, "PBEsol": 0.84, "LDA": 0.9, "HSE06": 0.85}, {"member": "Sr", "r²SCAN+rVV10": 0.84, "r²SCAN": 0.78, "PBEsol": 0.8, "LDA": 0.86, "HSE06": 0.82}, {"member": "Zn", "r²SCAN+rVV10": 0.83, "r²SCAN": 0.77, "PBEsol": 0.79, "LDA": 0.85, "HSE06": 0.81}], "agreement": {"margin": 0.015, "all methods": {"on_each_member's_sign": {"agree": 5, "disagree": 0}, "on_each_pair's_order": {"agree": 8, "disagree": 0, "too_close_to_tell": 2}}, "r²SCAN against r²SCAN+rVV10": {"on_each_member's_sign": {"agree": 5, "disagree": 0}, "on_each_pair's_order": {"agree": 8, "disagree": 0, "too_close_to_tell": 2}, "mean_difference": -0.064, "mean_absolute_difference_as_percent_of_the_mean_size": 7.6, "mean_absolute_difference_in_changes_between_members_as_percent_of_their_mean_size": 15.0}, "PBEsol against r²SCAN+rVV10": {"on_each_member's_sign": {"agree": 5, "disagree": 0}, "on_each_pair's_order": {"agree": 8, "disagree": 0, "too_close_to_tell": 2}, "mean_difference": -0.042, "mean_absolute_difference_as_percent_of_the_mean_size": 5.0, "mean_absolute_difference_in_changes_between_members_as_percent_of_their_mean_size": 10.0}, "LDA against r²SCAN+rVV10": {"on_each_member's_sign": {"agree": 5, "disagree": 0}, "on_each_pair's_order": {"agree": 8, "disagree": 0, "too_close_to_tell": 2}, "mean_difference": 0.02, "mean_absolute_difference_as_percent_of_the_mean_size": 2.4, "mean_absolute_difference_in_changes_between_members_as_percent_of_their_mean_size": 0.0}, "HSE06 against r²SCAN+rVV10": {"on_each_member's_sign": {"agree": 5, "disagree": 0}, "on_each_pair's_order": {"agree": 8, "disagree": 0, "too_close_to_tell": 2}, "mean_difference": -0.026, "mean_absolute_difference_as_percent_of_the_mean_size": 3.1, "mean_absolute_difference_in_changes_between_members_as_percent_of_their_mean_size": 15.0}}}, {"quantity": "the wurtzite phase's d33 with its plane clamped, in pm/V", "methods_and_checks": ["DFT, for one domain at 0 K, from structures that the learned potential PET-MAD proposed. Each functional has its own relaxations. This quantity wasn't checked against measurements in GaN."], "members": [{"member": "Be", "r²SCAN+rVV10": 2.02, "r²SCAN": 1.87, "PBEsol": 2.03, "LDA": 2.06, "HSE06": 1.97}, {"member": "Mg", "r²SCAN+rVV10": 2.27, "r²SCAN": 2.12, "PBEsol": 2.29, "LDA": 2.3, "HSE06": 2.21}, {"member": "Ca", "r²SCAN+rVV10": 2.45, "r²SCAN": 2.3, "PBEsol": 2.46, "LDA": 2.48, "HSE06": 2.38}, {"member": "Sr", "r²SCAN+rVV10": 2.38, "r²SCAN": 2.22, "PBEsol": 2.39, "LDA": 2.41, "HSE06": 2.3}, {"member": "Zn", "r²SCAN+rVV10": 2.14, "r²SCAN": 2.0, "PBEsol": 2.15, "LDA": 2.17, "HSE06": 2.09}], "agreement": {"margin": 0.05, "all methods": {"on_each_member's_sign": {"agree": 5, "disagree": 0}, "on_each_pair's_order": {"agree": 10, "disagree": 0}}, "r²SCAN against r²SCAN+rVV10": {"on_each_member's_sign": {"agree": 5, "disagree": 0}, "on_each_pair's_order": {"agree": 10, "disagree": 0}, "mean_difference": -0.15, "mean_absolute_difference_as_percent_of_the_mean_size": 6.7, "mean_absolute_difference_in_changes_between_members_as_percent_of_their_mean_size": 3.6}, "PBEsol against r²SCAN+rVV10": {"on_each_member's_sign": {"agree": 5, "disagree": 0}, "on_each_pair's_order": {"agree": 10, "disagree": 0}, "mean_difference": 0.012, "mean_absolute_difference_as_percent_of_the_mean_size": 0.5, "mean_absolute_difference_in_changes_between_members_as_percent_of_their_mean_size": 1.8}, "LDA against r²SCAN+rVV10": {"on_each_member's_sign": {"agree": 5, "disagree": 0}, "on_each_pair's_order": {"agree": 10, "disagree": 0}, "mean_difference": 0.032, "mean_absolute_difference_as_percent_of_the_mean_size": 1.4, "mean_absolute_difference_in_changes_between_members_as_percent_of_their_mean_size": 1.8}, "HSE06 against r²SCAN+rVV10": {"on_each_member's_sign": {"agree": 5, "disagree": 0}, "on_each_pair's_order": {"agree": 10, "disagree": 0}, "mean_difference": -0.062, "mean_absolute_difference_as_percent_of_the_mean_size": 2.8, "mean_absolute_difference_in_changes_between_members_as_percent_of_their_mean_size": 7.3}}}, {"quantity": "the wurtzite phase's thickness coupling kt², in %", "methods_and_checks": ["DFT, for one domain at 0 K, from structures that the learned potential PET-MAD proposed. Each functional has its own relaxations. This quantity wasn't checked against measurements in GaN."], "members": [{"member": "Be", "r²SCAN+rVV10": 1.6, "r²SCAN": 1.4, "PBEsol": 1.5, "LDA": 1.7, "HSE06": 1.6}, {"member": "Mg", "r²SCAN+rVV10": 2.0, "r²SCAN": 1.7, "PBEsol": 1.8, "LDA": 2.1, "HSE06": 2.0}, {"member": "Ca", "r²SCAN+rVV10": 2.2, "r²SCAN": 1.9, "PBEsol": 2.0, "LDA": 2.2, "HSE06": 2.1}, {"member": "Sr", "r²SCAN+rVV10": 2.0, "r²SCAN": 1.7, "PBEsol": 1.8, "LDA": 2.0, "HSE06": 1.9}, {"member": "Zn", "r²SCAN+rVV10": 1.8, "r²SCAN": 1.6, "PBEsol": 1.6, "LDA": 1.9, "HSE06": 1.8}], "agreement": {"margin": 0.15, "all methods": {"on_each_member's_sign": {"agree": 5, "disagree": 0}, "on_each_pair's_order": {"agree": 5, "disagree": 0, "too_close_to_tell": 5}}, "r²SCAN against r²SCAN+rVV10": {"on_each_member's_sign": {"agree": 5, "disagree": 0}, "on_each_pair's_order": {"agree": 7, "disagree": 0, "too_close_to_tell": 3}, "mean_difference": -0.26, "mean_absolute_difference_as_percent_of_the_mean_size": 13.5, "mean_absolute_difference_in_changes_between_members_as_percent_of_their_mean_size": 21.4}, "PBEsol against r²SCAN+rVV10": {"on_each_member's_sign": {"agree": 5, "disagree": 0}, "on_each_pair's_order": {"agree": 8, "disagree": 0, "too_close_to_tell": 2}, "mean_difference": -0.18, "mean_absolute_difference_as_percent_of_the_mean_size": 9.4, "mean_absolute_difference_in_changes_between_members_as_percent_of_their_mean_size": 14.3}, "LDA against r²SCAN+rVV10": {"on_each_member's_sign": {"agree": 5, "disagree": 0}, "on_each_pair's_order": {"agree": 7, "disagree": 0, "too_close_to_tell": 3}, "mean_difference": 0.06, "mean_absolute_difference_as_percent_of_the_mean_size": 3.1, "mean_absolute_difference_in_changes_between_members_as_percent_of_their_mean_size": 21.4}, "HSE06 against r²SCAN+rVV10": {"on_each_member's_sign": {"agree": 5, "disagree": 0}, "on_each_pair's_order": {"agree": 7, "disagree": 0, "too_close_to_tell": 3}, "mean_difference": -0.04, "mean_absolute_difference_as_percent_of_the_mean_size": 2.1, "mean_absolute_difference_in_changes_between_members_as_percent_of_their_mean_size": 21.4}}}, {"quantity": "the wurtzite phase's C33, in GPa", "methods_and_checks": ["DFT, for one domain at 0 K, from structures that the learned potential PET-MAD proposed. Each functional has its own relaxations. Against measurements, the stiffness of stress-free cells in r²SCAN+rVV10 had errors of −2 to +5% (5 values) in GaN."], "members": [{"member": "Be", "r²SCAN+rVV10": 395.0, "r²SCAN": 390.0, "PBEsol": 374.0, "LDA": 400.0, "HSE06": 393.0}, {"member": "Mg", "r²SCAN+rVV10": 381.0, "r²SCAN": 377.0, "PBEsol": 360.0, "LDA": 386.0, "HSE06": 380.0}, {"member": "Ca", "r²SCAN+rVV10": 360.0, "r²SCAN": 356.0, "PBEsol": 340.0, "LDA": 364.0, "HSE06": 359.0}, {"member": "Sr", "r²SCAN+rVV10": 354.0, "r²SCAN": 350.0, "PBEsol": 335.0, "LDA": 358.0, "HSE06": 354.0}, {"member": "Zn", "r²SCAN+rVV10": 389.0, "r²SCAN": 384.0, "PBEsol": 368.0, "LDA": 394.0, "HSE06": 386.0}], "agreement": {"margin": 1.5, "all methods": {"on_each_member's_sign": {"agree": 5, "disagree": 0}, "on_each_pair's_order": {"agree": 10, "disagree": 0}}, "r²SCAN against r²SCAN+rVV10": {"on_each_member's_sign": {"agree": 5, "disagree": 0}, "on_each_pair's_order": {"agree": 10, "disagree": 0}, "mean_difference": -4.4, "mean_absolute_difference_as_percent_of_the_mean_size": 1.2, "mean_absolute_difference_in_changes_between_members_as_percent_of_their_mean_size": 2.7}, "PBEsol against r²SCAN+rVV10": {"on_each_member's_sign": {"agree": 5, "disagree": 0}, "on_each_pair's_order": {"agree": 10, "disagree": 0}, "mean_difference": -20.4, "mean_absolute_difference_as_percent_of_the_mean_size": 5.4, "mean_absolute_difference_in_changes_between_members_as_percent_of_their_mean_size": 4.5}, "LDA against r²SCAN+rVV10": {"on_each_member's_sign": {"agree": 5, "disagree": 0}, "on_each_pair's_order": {"agree": 10, "disagree": 0}, "mean_difference": 4.6, "mean_absolute_difference_as_percent_of_the_mean_size": 1.2, "mean_absolute_difference_in_changes_between_members_as_percent_of_their_mean_size": 2.7}, "HSE06 against r²SCAN+rVV10": {"on_each_member's_sign": {"agree": 5, "disagree": 0}, "on_each_pair's_order": {"agree": 10, "disagree": 0}, "mean_difference": -1.4, "mean_absolute_difference_as_percent_of_the_mean_size": 0.4, "mean_absolute_difference_in_changes_between_members_as_percent_of_their_mean_size": 6.3}}}]}